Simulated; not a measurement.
{"formula": "Mg6GaSn2", "space_group": "Immm", "property": "orbital make-up of the electronic states", "method": {"name": "r²SCAN, with Löwdin's projections of the states", "program": "our DFT code", "known_error": "In our tests on 61 crystals, our DFT code and VASP agreed within 0.05 eV on a centre and 1 point on a share nine times in ten, but another choice of orbitals often changes a share by 10 to 60% of itself, and typically moves a centre by 0.1 eV, or by 0.3 for an early metal's d and 0.7 for a metal's p."}, "notes": ["Our DFT code projects the states on free atoms' orbitals, made orthogonal by Löwdin's method, and our own script averages over energy, so counts and shares are approximate.", "A shell's centre is the mean energy of the middle 80% of its filled states, over all its element's atoms, and its marks are the means around their 10% and 90% points. Its count includes its share of the bonds, so a formally empty shell has one too.", "Energies are from the Fermi level, and states are counted down to −17 eV. A shell may have gaps between its marks, so its centre is a mean and needn't be a level. Weight in a distant band can pull a mark far out, and the centre too.", "Densities of states are of both spins, and are converged to about 5%, except beside narrow peaks and in dips. Those at the Fermi level are averaged over about 0.1 eV, so beside a steep edge they take in its tail.", "The rest of the states lies in shells that aren't named, such as most elements' outer s, or in no orbital, as between the atoms. Most metals' empty p shells aren't projected on, so their neighbours' counts and shares take in part of that weight.", "These states are calculated without spin–orbit coupling, which would split Sn 5p."], "structure": {"cell": {"a": 4.702, "b": 6.666, "c": 14.146}, "sites": [["Mg", "4g", 0, 0.2349, 0], ["Mg", "8l", 0, 0.2587, 0.3406], ["Ga", "2b", 0, 0.5, 0.5], ["Sn", "4j", 0.5, 0, 0.3336]], "relaxed_in": "r²SCAN", "starting_structure": "a calculated one, made by putting other elements into a structure from the Materials Project or the Crystallography Open Database and relaxing it with the learned potential PET-OMat"}, "values": {"filled_shells": {"Ga 4s": {"electrons_per_atom": 1.6, "centre_eV": -6.29, "lower_mark_eV": -7.2, "upper_mark_eV": -2.7}, "Ga 4p": {"electrons_per_atom": 4.0, "centre_eV": -1.7, "lower_mark_eV": -3.8, "upper_mark_eV": -0.3}, "Sn 5s": {"electrons_per_atom": 1.7, "centre_eV": -7.48, "lower_mark_eV": -8.4, "upper_mark_eV": -3.9}, "Sn 5p": {"electrons_per_atom": 4.5, "centre_eV": -2.09, "lower_mark_eV": -3.9, "upper_mark_eV": -0.5}}, "states_at_the_fermi_level_per_eV_per_atom": 0.29, "mean_states_per_eV_per_atom_in_ranges_from_the_fermi_level": {"−1.5 to 0 eV": 0.47, "−0.3 to 0 eV": 0.36, "0 to 0.3 eV": 0.22, "0 to 1.5 eV": 0.14}, "shares_at_the_fermi_level_percent": {"Sn 5p": 48, "Ga 4p": 40, "Sn 5s": 1, "Ga 4s": 1, "the rest": 11}, "states_at_the_fermi_level_per_eV_per_atom_of_its_element": {"Ga 4s": 0.013, "Ga 4p": 1.04, "Sn 5s": 0.011, "Sn 5p": 0.62}}, "ground_state": {"method": "r²SCAN", "program": "our DFT code", "energy_above_hull_meV_per_atom": 22, "magnetic_order": "none"}, "notes_on_the_results": {"notes": ["Within 1.5 eV of the Fermi level the density of states, per eV and atom and averaged over about 0.1 eV, is highest (0.60) at the lower end of that range. Within 1.5 eV of the Fermi level it is lowest (0.016) at +0.80 eV."]}, "run_times": {"this_property": ["Our DFT code, r²SCAN single point with density of states (9 atoms, 8×8×8 k-mesh, 15×15×15 k-mesh for the density of states): 33 s on 16 vCPUs (AMD EPYC)."]}}